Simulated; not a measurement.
{"formula": "Sc4Ir5Ga", "space_group": "P4/mmm", "property": "relaxed structure and formation energy", "method": {"name": "r²SCAN", "program": "our DFT code", "known_error": "On alloys and other crystals with few anions or none in our tests, it missed measured formation enthalpies by 0.05 eV per atom and volumes by 1.5% on average. Its competing phases and elements may have used any of our builds. Put on one zero, their energies agreed within 0.13 meV per atom in nine of ten, but about one magnetic run in fifty ended in another state."}, "notes": ["A learned potential took the relaxation's first steps, and DFT finished it. No distortion of lower symmetry was looked for, except any that an order of spins or orbitals brings, so the crystal may be unstable against one.", "The values with spin–orbit coupling rest on a further run, with no atom moved. All the others leave it out. In our tests on six compounds, our DFT code and VASP differed by 0.01 eV per atom on average in the coupling's effect on the formation energy.", "The hull is built from a list of measured and predicted phases of these elements, in the same method. Most of those were relaxed by a learned potential and then loosely by DFT, which in a few left the potential's cell as it was.", "In our tests the cohesive energies of 22 transition metals missed by 0.4 eV per atom on average, and a compound carries its elements' errors in proportion.", "The states at the Fermi level are averaged over about 0.1 eV.", "A label such as Sc1 counts that element's sites, in the structure's order.", "The formation energy is relative to hcp Sc (ferromagnetic in r²SCAN, unlike the real metal; the moments lower that metal by about 40 meV per Sc atom), fcc Ir and α-Ga.", "Our list of phases has no other structure of this formula, so none was compared."], "structure": {"cell": {"a": 3.189, "c": 15.727}, "sites": [["Sc", "2g", 0, 0, 0.1025], ["Sc", "2g", 0, 0, 0.3074], ["Ir", "1c", 0.5, 0.5, 0], ["Ir", "2h", 0.5, 0.5, 0.2047], ["Ir", "2h", 0.5, 0.5, 0.4093], ["Ga", "1b", 0, 0, 0.5]], "relaxed_in": "r²SCAN", "before_relaxation": {"source": "a calculated one from the Alexandria database", "space_group": "P4/mmm", "cell": {"a": 3.213, "c": 15.81}, "sites": [["Sc", "2g", 0, 0, 0.1027], ["Sc", "2g", 0, 0, 0.3075], ["Ir", "1c", 0.5, 0.5, 0], ["Ir", "2h", 0.5, 0.5, 0.2046], ["Ir", "2h", 0.5, 0.5, 0.4093], ["Ga", "1b", 0, 0, 0.5]]}}, "values": {"formation_energy_eV_per_atom": -0.994, "energy_above_hull_meV_per_atom": 28, "cohesive_energy_eV_per_atom": 6.45, "band_gap_eV": 0.0, "states_at_fermi_level_per_eV_per_atom": 0.2, "unenhanced_sommerfeld_coefficient_mJ_per_K2_per_mol_of_atoms": 0.47, "density_g_per_cm3": 12.57, "volume_Å3_per_atom": 15.99, "magnetic_order": "none", "formation_energy_with_spin_orbit_eV_per_atom": -0.974, "band_gap_with_spin_orbit_eV": 0.0, "states_at_fermi_level_with_spin_orbit_per_eV_per_atom": 0.2, "dimensions_of_bonding": 3, "is_polar": false, "nearest_neighbours_Å": {"Ir–Ga": 2.67, "Sc–Ir": 2.77}, "neighbours": {"Sc1": "8 Ir at 2.77 Å and 6 Sc (4 at 3.19, 1 at 3.22 and 1 at 3.23 Å)", "Sc2": "8 Ir at 2.77 Å, 1 Ga at 3.03 Å and 5 Sc (4 at 3.19 and 1 at 3.22 Å)", "Ir1": "8 Sc at 2.77 Å and 6 Ir (4 at 3.19 and 2 at 3.22 Å)", "Ir2": "8 Sc at 2.77 Å and 6 Ir (4 at 3.19 and 2 at 3.22 Å)", "Ir3": "4 Ga at 2.67 Å, 4 Sc at 2.77 Å and 6 Ir (1 at 2.85, 4 at 3.19 and 1 at 3.22 Å)", "Ga": "8 Ir at 2.67 Å and 2 Sc at 3.03 Å"}, "shortest_distances_of_other_pairs_Å": {"Ga–Ga": 3.19}, "lowest_mixture_of_other_formulas": [{"formula": "ScIr", "space_group": "Pm-3m", "share_of_atoms": 0.6, "formation_energy_eV_per_atom": -1.122, "structure_is_from": "the Materials Project"}, {"formula": "ScIr2Ga", "space_group": "Fm-3m", "share_of_atoms": 0.4, "formation_energy_eV_per_atom": -0.872, "structure_is_from": "the Materials Project"}], "energy_above_that_mixture_meV_per_atom": 28}, "notes_on_the_results": {"notes": ["No lower state came from starting with parallel spins.", "It has no gap, as the valence and conduction bands overlap, by at least 0.23 eV.", "With spin–orbit coupling it has no gap, as the valence and conduction bands overlap by at least 0.14 eV. Without it there is none, as they overlap by at least 0.23 eV. The two overlaps come from different k-points, so a change in them needn't all be the coupling's."]}, "run_times": {"relaxation_and_ground_state": ["The learned potential PET-MAD, first guess at the structure, which DFT may not use (10 atoms): 12 s on 4 vCPUs (AMD EPYC).", "Our DFT code, r²SCAN single point, 5 runs (10 atoms): from 10 s (256 k-points, light settings) to 24 s (256 k-points, spin-polarised, light settings) on 4 vCPUs (AMD EPYC), summing to 90 s.", "Our DFT code, r²SCAN relaxation, 2 runs (10 atoms): 10 s (256 k-points, 5 steps) and 13 s (576 k-points, 4 steps) on 16 vCPUs (AMD EPYC).", "Our DFT code, r²SCAN single point with band energies, 2 runs (10 atoms, 288 k-points): 9 s (bands at 162 k-points) and 15 s (bands at 472 k-points) on 16 vCPUs (AMD EPYC).", "Our DFT code, r²SCAN single point with band energies, 2 runs (10 atoms, 288 k-points): 13 s (bands at 29 k-points) and 14 s (bands at 26 k-points) on 4 vCPUs (AMD EPYC).", "Our DFT code, r²SCAN single point with density of states (10 atoms, 162 k-points, 1,296-point k-mesh for the density of states): 22 s on 4 vCPUs (AMD EPYC).", "Our DFT code, r²SCAN+SOC single point with density of states (10 atoms, 162 k-points, 1,296-point k-mesh for the density of states): 95 s on 16 vCPUs (AMD EPYC).", "Our DFT code, r²SCAN+SOC single point with band energies (10 atoms, 162 k-points, bands at 13 k-points): 13 s on 16 vCPUs (AMD EPYC).", "Together these used 51 vCPU-minutes."]}}